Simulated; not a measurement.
{"formula": "AgGa4Se7", "space_group": "Pmn2_1", "property": "band gap", "method": {"name": "HSE06, without phonons or spin–orbit coupling", "program": "dft", "known_error": "We have no test on such magnets, and in our tests on 44 magnetic insulators of 3d metals HSE06 missed the measured gap by 0.7 eV on average."}, "notes": ["The least direct gap is taken within one spin.", "HSE06's band edges were sought on its k-mesh, at points where the ground state's bands lie at or near their edges, and where its own levels pointed to a narrower gap. So a place that symmetry doesn't fix is usually taken from those bands, and is only rough.", "Coordinates of k are in the reciprocal axes of the conventional cell.", "The remaining notes are on the crystal's structure and ground state.", "r²SCAN+rVV10 can give a metal moments that are too large, or that the real one lacks, and can choose the wrong order."], "caution": "The crystal's structure or ground state is in some doubt; see the notes after the results.", "values": {"band_gap_eV": 0.53, "gap_type": "between opposite spins", "valence_top_at": "near k = (0, 0.13, 0)", "conduction_bottom_at": "zone-boundary point k = (0.5, 0.5, 0.5)", "least_direct_gap_eV": 0.82, "least_direct_gap_at": "zone-boundary point k = (0.5, 0, 0)", "sizes_of_the_largest_moments_within_atomic_spheres_μB": {"Se": 0.23}}, "structure": {"cell": {"a": 14.629, "b": 6.846, "c": 6.384}, "sites": [["Ag", "2a", 0, 0.2268, 0], ["Ga", "4b", 0.1267, 0.3297, 0.4573], ["Ga", "4b", 0.2357, 0.8234, 0.4421], ["Se", "2a", 0, 0.1179, 0.3835], ["Se", "4b", 0.1054, 0.6492, 0.305], ["Se", "4b", 0.1417, 0.3791, 0.8281], ["Se", "4b", 0.2361, 0.8429, 0.8291]], "relaxed_in": "r²SCAN+rVV10", "starting_structure": "a calculated one from the Alexandria database"}, "ground_state": {"method": "r²SCAN+rVV10", "program": "dft", "energy_above_hull_meV_per_atom": 101, "band_gap_eV": 0.0, "magnetic_order": "ferromagnetic", "kind_of_order_is_decided_in_this_method": false}, "notes_on_the_results": {"notes": ["The valence top is in the majority spin, and the conduction bottom in the other.", "The structure was relaxed as a metal's, since r²SCAN+rVV10 leaves it no gap.", "The remaining notes are on the crystal's structure and ground state.", "The magnetic order is undecided, since the lowest states are too close to rank with confidence.", "The ground state's bands, in r²SCAN+rVV10, touch or overlap only slightly, and that functional can close a real gap."]}, "run_times": {"this_property": ["HSE06 single point with band energies, 2 runs (24 atoms, 24 k-points, spin-polarised): 2.8 min (bands at 4 k-points) and 3.4 min (bands at 8 k-points) on 32 vCPUs (Intel Xeon).", "PBEsol+U single point (24 atoms, 9 k-points, spin-polarised): 1.9 min on 4 vCPUs (Intel Xeon).", "HSE06 single point (24 atoms, 24 k-points, spin-polarised): 79 s on 32 vCPUs (AMD EPYC).", "Together these used 4.2 vCPU-hours."]}}